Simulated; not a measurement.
{"series": "Core levels after a step on hydroxylated monoclinic HfO₂(-111), with 2.3 terminal OH and 2.3 bridging OH per nm²: HfCp(NMe₂)₃ binds at O–H and loses L as HL", "what_changes": "which ligand L reacts", "about": "These values are gathered from the members' own records, and the series may have further members that aren't given here. A pair of members is compared in the methods that have both. The methods disagree on it if two put it in opposite orders, each by more than any stated margin, and it's otherwise too close to tell if one is within that margin. Signs are counted likewise. A percentage is null where the mean size is within the margin. Agreement between methods doesn't show that they're right.", "quantities": [{"quantity": "Hf 4f7/2 binding energy from the clean face's vacuum level, in eV", "methods_and_checks": ["Plane-wave PAW DFT in VASP 6.6.1, as the difference of total energies with and without a core hole, corrected on a surface for the hole's periodic images. Each functional takes the same structure, which r²SCAN+rVV10 in our DFT code relaxed, mostly from a learned potential's proposal. Each element's binding energies are tied to one measured line, so the functionals' agreement on their size shows little, and it's their changes between members that test them. The runs have a frozen core, and on our test molecules r²SCAN's 2p shifts of Al, Si, P and S were on average 6 to 7% larger than all-electron PySCF's, by up to 0.6 eV, and some metals' were off by as large a share or more. A small shift whose initial- and final-state parts nearly cancel can be off by a larger one. A member with unlike atoms of an element gives the sort that its note names. Unless the quantity names an element, that atom can be of another element from one member to the next, as the one that binds comes first. Outside metals each face has its own zero, its vacuum level, so a change of binding energy between faces includes that of their potentials, and spectra wouldn't show it as it stands. Members can differ in their site and coverage, and their own records have the known errors."], "members": [{"member": "Cp", "note": "4f7/2 of Hf in C6H18HfN3, bonded to 3 N, and to 2 O of the surface; its sort is unchecked against measurements", "r²SCAN": 20.61, "HSE06": 20.6, "PBEsol": 20.3}, {"member": "NMe₂", "note": "4f7/2 of Hf in C9H17HfN2, bonded to 2 N and 5 C, and to 2 O of the surface; its own record has a doubt; its sort is unchecked against measurements", "r²SCAN": 21.05, "HSE06": 21.01, "PBEsol": 20.75}], "agreement": {"margin": 0.1, "all methods": {"on_each_member's_sign": {"agree": 2, "disagree": 0}, "on_each_pair's_order": {"agree": 1, "disagree": 0}}, "HSE06 against r²SCAN": {"on_each_member's_sign": {"agree": 2, "disagree": 0}, "on_each_pair's_order": {"agree": 1, "disagree": 0}, "mean_difference": -0.025, "mean_absolute_difference_as_percent_of_the_mean_size": 0.1, "mean_absolute_difference_in_changes_between_members_as_percent_of_their_mean_size": 6.8}, "PBEsol against r²SCAN": {"on_each_member's_sign": {"agree": 2, "disagree": 0}, "on_each_pair's_order": {"agree": 1, "disagree": 0}, "mean_difference": -0.305, "mean_absolute_difference_as_percent_of_the_mean_size": 1.5, "mean_absolute_difference_in_changes_between_members_as_percent_of_their_mean_size": 2.3}}}, {"quantity": "N 1s binding energy from the clean face's vacuum level, in eV", "methods_and_checks": ["Plane-wave PAW DFT in VASP 6.6.1, as the difference of total energies with and without a core hole, corrected on a surface for the hole's periodic images. Each functional takes the same structure, which r²SCAN+rVV10 in our DFT code relaxed, mostly from a learned potential's proposal. Each element's binding energies are tied to one measured line, so the functionals' agreement on their size shows little, and it's their changes between members that test them. The runs have a frozen core, and on our test molecules r²SCAN's 2p shifts of Al, Si, P and S were on average 6 to 7% larger than all-electron PySCF's, by up to 0.6 eV, and some metals' were off by as large a share or more. A small shift whose initial- and final-state parts nearly cancel can be off by a larger one. A member with unlike atoms of an element gives the sort that its note names. Unless the quantity names an element, that atom can be of another element from one member to the next, as the one that binds comes first. Outside metals each face has its own zero, its vacuum level, so a change of binding energy between faces includes that of their potentials, and spectra wouldn't show it as it stands. Members can differ in their site and coverage, and their own records have the known errors."], "members": [{"member": "Cp", "note": "1s of N in C6H18HfN3, bonded to 2 C and Hf, and to Hf of the surface; its sort is unchecked against measurements", "r²SCAN": 403.09, "HSE06": 403.19, "PBEsol": 403.23}, {"member": "NMe₂", "note": "1s of N in C9H17HfN2, bonded to 2 C and Hf, and to Hf of the surface; its own record has a doubt; its sort is unchecked against measurements", "r²SCAN": 403.07, "HSE06": 403.16, "PBEsol": 403.22}], "agreement": {"margin": 0.1, "all methods": {"on_each_member's_sign": {"agree": 2, "disagree": 0}, "on_each_pair's_order": {"agree": 0, "disagree": 0, "too_close_to_tell": 1}}, "HSE06 against r²SCAN": {"on_each_member's_sign": {"agree": 2, "disagree": 0}, "on_each_pair's_order": {"agree": 0, "disagree": 0, "too_close_to_tell": 1}, "mean_difference": 0.095, "mean_absolute_difference_as_percent_of_the_mean_size": 0.0, "mean_absolute_difference_in_changes_between_members_as_percent_of_their_mean_size": null}, "PBEsol against r²SCAN": {"on_each_member's_sign": {"agree": 2, "disagree": 0}, "on_each_pair's_order": {"agree": 0, "disagree": 0, "too_close_to_tell": 1}, "mean_difference": 0.145, "mean_absolute_difference_as_percent_of_the_mean_size": 0.0, "mean_absolute_difference_in_changes_between_members_as_percent_of_their_mean_size": null}}}, {"quantity": "C 1s binding energy from the clean face's vacuum level, in eV", "methods_and_checks": ["Plane-wave PAW DFT in VASP 6.6.1, as the difference of total energies with and without a core hole, corrected on a surface for the hole's periodic images. Each functional takes the same structure, which r²SCAN+rVV10 in our DFT code relaxed, mostly from a learned potential's proposal. Each element's binding energies are tied to one measured line, so the functionals' agreement on their size shows little, and it's their changes between members that test them. The runs have a frozen core, and on our test molecules r²SCAN's 2p shifts of Al, Si, P and S were on average 6 to 7% larger than all-electron PySCF's, by up to 0.6 eV, and some metals' were off by as large a share or more. A small shift whose initial- and final-state parts nearly cancel can be off by a larger one. A member with unlike atoms of an element gives the sort that its note names. Unless the quantity names an element, that atom can be of another element from one member to the next, as the one that binds comes first. Outside metals each face has its own zero, its vacuum level, so a change of binding energy between faces includes that of their potentials, and spectra wouldn't show it as it stands. Members can differ in their site and coverage, and their own records have the known errors."], "members": [{"member": "Cp", "note": "1s of C in C6H18HfN3, bonded to 3 H and N; its sort is unchecked against measurements", "r²SCAN": 290.73, "HSE06": 290.77, "PBEsol": 290.7}, {"member": "NMe₂", "note": "1s of C in C9H17HfN2, bonded to 3 H and N; its own record has a doubt; its sort is unchecked against measurements", "r²SCAN": 290.23, "HSE06": 290.28, "PBEsol": 290.18}], "agreement": {"margin": 0.1, "all methods": {"on_each_member's_sign": {"agree": 2, "disagree": 0}, "on_each_pair's_order": {"agree": 1, "disagree": 0}}, "HSE06 against r²SCAN": {"on_each_member's_sign": {"agree": 2, "disagree": 0}, "on_each_pair's_order": {"agree": 1, "disagree": 0}, "mean_difference": 0.045, "mean_absolute_difference_as_percent_of_the_mean_size": 0.0, "mean_absolute_difference_in_changes_between_members_as_percent_of_their_mean_size": 2.0}, "PBEsol against r²SCAN": {"on_each_member's_sign": {"agree": 2, "disagree": 0}, "on_each_pair's_order": {"agree": 1, "disagree": 0}, "mean_difference": -0.04, "mean_absolute_difference_as_percent_of_the_mean_size": 0.0, "mean_absolute_difference_in_changes_between_members_as_percent_of_their_mean_size": 4.0}}}, {"quantity": "shift from the substrate's own line, of a surface atom that the species has changed, in eV", "methods_and_checks": ["Plane-wave PAW DFT in VASP 6.6.1, as the difference of total energies with and without a core hole, corrected on a surface for the hole's periodic images. Each functional takes the same structure, which r²SCAN+rVV10 in our DFT code relaxed, mostly from a learned potential's proposal. Each element's binding energies are tied to one measured line, so the functionals' agreement on their size shows little, and it's their changes between members that test them. The runs have a frozen core, and on our test molecules r²SCAN's 2p shifts of Al, Si, P and S were on average 6 to 7% larger than all-electron PySCF's, by up to 0.6 eV, and some metals' were off by as large a share or more. A small shift whose initial- and final-state parts nearly cancel can be off by a larger one. A member with unlike atoms of an element gives the sort that its note names. Unless the quantity names an element, that atom can be of another element from one member to the next, as the one that binds comes first. Outside metals each face has its own zero, its vacuum level, so a change of binding energy between faces includes that of their potentials, and spectra wouldn't show it as it stands. Members can differ in their site and coverage, and their own records have the known errors."], "members": [{"member": "Cp", "note": "4f7/2 of surface Hf bonded to 6 O, and to N of the species; its sort is unchecked against measurements", "r²SCAN": -0.03, "HSE06": 0.0, "PBEsol": -0.05}, {"member": "NMe₂", "note": "4f7/2 of surface Hf bonded to 6 O, and to N of the species; its own record has a doubt; its sort is unchecked against measurements", "r²SCAN": 0.0, "HSE06": 0.02, "PBEsol": -0.01}], "agreement": {"margin": 0.1, "all methods": {"on_each_member's_sign": {"agree": 0, "disagree": 0, "too_close_to_tell": 2}, "on_each_pair's_order": {"agree": 0, "disagree": 0, "too_close_to_tell": 1}}, "HSE06 against r²SCAN": {"on_each_member's_sign": {"agree": 0, "disagree": 0, "too_close_to_tell": 2}, "on_each_pair's_order": {"agree": 0, "disagree": 0, "too_close_to_tell": 1}, "mean_difference": 0.025, "mean_absolute_difference_as_percent_of_the_mean_size": null, "mean_absolute_difference_in_changes_between_members_as_percent_of_their_mean_size": null}, "PBEsol against r²SCAN": {"on_each_member's_sign": {"agree": 0, "disagree": 0, "too_close_to_tell": 2}, "on_each_pair's_order": {"agree": 0, "disagree": 0, "too_close_to_tell": 1}, "mean_difference": -0.015, "mean_absolute_difference_as_percent_of_the_mean_size": null, "mean_absolute_difference_in_changes_between_members_as_percent_of_their_mean_size": null}}}]}